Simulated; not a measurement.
{"formula": "RhAsO4", "space_group": "I4_1md", "property": "lattice thermal conductivity", "of": {"temperature_K": 300}, "method": {"name": "the phonons' Boltzmann equation by relaxation times, with three-phonon and isotope scattering, and wave-like tunnelling between branches, on forces from r²SCAN", "program": "The DFT code and phono3py 4.13, with our own scripts for the force constants", "known_error": "In our tests near 300 K, some in PBEsol, crystals that were too anharmonic for this method or had imaginary modes came out at 0.3 to 4 times the measured value."}, "notes": ["The crystal is taken as perfectly ordered, and any mixing of its elements on one kind of site, as in a solid solution, would usually lower the conductivity, and greatly if their masses differ widely.", "An element's sites are numbered in the order in which the structure lists them.", "Wavevectors q are in the reciprocal axes of the conventional cell."], "caution": "Some of these results are doubtful; see the notes after them.", "structure": {"cell": {"a": 6.349, "c": 5.949}, "sites": [["Rh", "4a", 0, 0, 0], ["As", "4a", 0, 0, 0.4879], ["O", "8b", 0, 0.1876, 0.2619], ["O", "8b", 0, 0.1899, 0.7242]], "relaxed_in": "r²SCAN", "starting_structure": "a calculated one from the Materials Project"}, "values": {"conductivity_W_per_m_K": null}, "ground_state": {"method": "r²SCAN", "program": "dft", "energy_above_hull_meV_per_atom": 0, "magnetic_order": "none"}, "notes_on_the_results": {"notes": ["The conductivity isn't settled, since the fitted force constants give imaginary phonons, among them a long sound wave of 41i cm⁻¹ at q = (1/6, 0, 0) (in the Brillouin zone of I4_1md), moving the atoms mostly perpendicular to c, with 55% of its kinetic energy on O (32% on O1 and 23% on O2), 27% on Rh and 18% on As. That may be the fit's error or a real instability.", "With the imaginary modes simply left out, phono3py gives 10 W/(m K) at 300 K, as a mean over directions, with principal values from 8.3 to 14. That is by relaxation times and tunnelling, and without four-phonon scattering. It may be far off, and counts as no value. In our test in DFT, five real crystals with modes of up to 110i cm⁻¹ came out at 0.3 to 1.9 times their measured conductivities.", "In its harmonic spectrum, by frozen waves, a mode at Γ or on the zone's boundary is too soft, beside the calculation's noise, to be sure of its frequency or that it's real.", "The remaining notes are on the crystal's structure and ground state.", "In r²SCAN, a gap as narrow as this crystal's is often half the real one, or less."]}, "run_times": {"this_property": ["Drawing of randomly displaced supercells: 2 s on 4 vCPUs (AMD EPYC).", "r²SCAN single point, 122 runs: from 12 s (36 atoms, 45 k-points) to 56 s (60 atoms, 96 k-points) on 16 vCPUs (AMD EPYC), summing to 47 min.", "phono3py, harmonic phonons, after a fit of force constants to given forces (12 atoms, 686 q-points): 43 s on 16 vCPUs (Intel Xeon).", "phono3py, phonon Boltzmann transport by relaxation times with three-phonon scattering, after a fit of force constants to given forces (12 atoms, 686 q-points): 1.7 min on 16 vCPUs (Intel Xeon).", "Together these used 13 vCPU-hours."]}}